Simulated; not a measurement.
{"material": "amorphous SiO₂/largely crystalline HfO₂ with an oxide layer of 50% Ag and 50% Sn", "family": "dipole layers between amorphous silica and largely crystalline hafnia", "design": {"dopant": "Ag", "codopant": "Sn", "share": 50}, "added_cations_1e14_per_cm2": {"Ag": 3.63, "Sn": 3.63}, "method": "Learned potentials made this structure. NEP89 quenched the two films, and PET-MAD relaxed them, and then, with every mass set to 25 u, melted the middle of the stack at 5000 K, held it at 3200 K for 4.5 ps, cooled it to 1400 K in 9 ps and then to 100 K, and relaxed it. r²SCAN at 500 eV (PAW, Γ point, dipole correction) then relaxed it for up to 12 steps, towards 0.12 eV/Å. Atoms tagged 0 stayed where the potentials put them, and those tagged 2 moved as one body. The undoped stacks' and crystalline oxides' values were calculated beforehand in the DFT code, with the same PAW files. A threshold shift is the vacuum step of a blank, which is the same stack with a layer of HfO₂, less this stack's.", "check_against_measurements": "This method missed its check: for six elements, differences between mean shifts were 0.32 V off, where 0.25 was allowed and predicting no change gives 0.44. That supports a large change's direction, and not its size. The other quantities are unchecked. No measured shift was compared for Ag. No measured shift was compared for Sn.", "limits": "There is no silicon channel, gate metal or fixed charge, and the layer was put at the interface by hand. The potentials have no explicit long-range electrostatics. PET-MAD's energies favour large dipoles more than r²SCAN's do, so it probably exaggerates differences between layers. The slab's free faces can set its gap. The melt's height is fixed by an assumed volume for each oxide, which the added thickness mostly repeats.", "note": "This is one small glass. Its step scatters from glass to glass by 0.6 to 1.2 V, depending on the layer, so only the mean of many is a prediction. A state's shares are as the DFT code divides it among the atoms, and another division would give other shares.", "zero_of_the_shifts": "The blank only adds HfO₂ to HfO₂, which should shift nothing, yet its vacuum step lies 0.26 ± 0.05 V from that of the stack with no layer, for an unknown cause. So the zero of these shifts is unsure by about that much, and those from the blank were mostly more negative than the measured ones.", "threshold_shift_of_all_cells_V": {"mean": -0.548, "standard_error": 0.089, "cells": 108, "mean_from_the_stack_with_no_layer": -0.274}, "r2SCAN": {"vacuum_step_hafnia_less_silica_eV": -0.633, "slab_gap_eV": 2.409, "highest_filled_state_shares": {"O": 0.32, "Si": 0.01, "Hf": 0.0, "Sn": 0.01, "Ag": 0.65}, "lowest_empty_state_shares": {"O": 0.55, "Si": 0.05, "Hf": 0.02, "Sn": 0.22, "Ag": 0.15}, "threshold_shift_V": -1.042, "largest_force_left_eV_per_angstrom": 0.228, "dopants": {"Ag": {"effective_coordination_number": 3.92, "oxygen_bond_angstrom": 2.389, "share_of_its_oxygens_on_Si": 0.57, "share_of_its_oxygens_on_Hf": 0.43}, "Sn": {"effective_coordination_number": 4.44, "oxygen_bond_angstrom": 1.985, "share_of_its_oxygens_on_Si": 0.56, "share_of_its_oxygens_on_Hf": 0.39}}, "Si_O_Si_bridges": 41, "oxygens_on_one_Si": 14, "O_O_bonds": 0}, "structure_from_the_learned_potentials": {"cell_angstrom": [10.5, 10.5, 29.0], "elements": "O O O Si O O O Si Si Si O O O O Si O O O O O O O O O O Si Si O O O Si Si O Si O O Si O O O Si Si Si O Si O O Si O O O O O O O O Si O Si O O Si Si O Si O Si Si O Si O O O Hf O O Hf O O Hf O O O Hf O O Hf Hf Hf O O Hf Hf O O O Hf Hf O O O O O O O Hf O Hf Hf Hf O O O O O O O Hf O O Hf O O Hf O Hf O O O Hf Hf O Hf O O O O O O O O Hf Hf O Sn O Sn O O O Ag O O Ag Ag O Sn Sn O O Ag O", "tags": "100111011010110110000010100110101110001000001010011100100010110000110111221221111112122221112211212222122111121212221111221121111111212112222121111111111111111111", "positions_angstrom": [[6.876, 0.978, 12.211], [8.244, 7.063, 5.269], [1.873, 1.411, 7.088], [3.212, 6.132, 11.865], [9.776, 8.093, 13.114], [2.82, 6.321, 10.212], [1.326, 9.439, 7.357], [4.94, 3.526, 12.147], [9.555, 2.585, 9.655], [7.905, 9.722, 8.564], [1.832, 6.498, 12.606], [9.821, 8.393, 6.547], [6.308, 3.66, 13.002], [1.318, 3.647, 12.732], [4.308, 3.884, 6.478], [2.159, 1.332, 11.381], [5.133, 3.573, 10.513], [9.495, 9.501, 8.894], [7.973, 9.884, 5.354], [5.726, 4.216, 5.754], [7.394, 2.097, 5.621], [3.8, 10.243, 7.582], [4.284, 2.146, 12.658], [7.485, 3.846, 7.671], [7.407, 5.862, 9.464], [7.238, 3.66, 6.058], [0.405, 1.994, 6.838], [0.087, 2.503, 10.846], [7.472, 2.106, 18.581], [1.698, 5.361, 7.824], [4.974, 7.138, 14.124], [2.68, 9.256, 8.205], [2.473, 3.639, 10.215], [2.393, 10.244, 11.282], [2.317, 2.798, 19.495], [7.784, 0.582, 7.684], [1.443, 4.853, 6.294], [3.001, 4.612, 5.783], [3.781, 4.662, 12.339], [8.394, 4.509, 5.279], [8.338, 4.94, 8.529], [3.43, 1.327, 7.478], [1.965, 6.646, 8.763], [0.536, 7.417, 8.82], [7.859, 0.487, 11.081], [4.382, 4.26, 8.081], [9.32, 4.178, 9.541], [0.031, 8.687, 7.95], [7.431, 8.528, 7.526], [2.501, 9.674, 9.761], [3.788, 10.06, 12.102], [8.282, 1.74, 10.116], [0.649, 3.451, 6.201], [0.347, 5.81, 5.49], [7.179, 9.915, 9.988], [4.195, 2.248, 6.39], [9.213, 5.822, 5.806], [9.158, 5.789, 7.432], [4.059, 0.644, 13.302], [9.852, 1.128, 5.957], [3.825, 8.129, 14.722], [1.565, 2.824, 11.346], [8.248, 0.815, 6.13], [3.086, 7.684, 8.145], [8.273, 8.459, 6.111], [10.147, 2.132, 8.233], [10.245, 9.601, 12.697], [3.92, 3.408, 9.457], [3.798, 1.894, 8.95], [9.315, 0.272, 15.219], [1.163, 9.446, 11.94], [4.443, 6.984, 12.528], [9.078, 1.065, 21.455], [5.155, 9.902, 22.156], [6.095, 2.828, 15.748], [3.881, 2.759, 23.353], [5.354, 6.223, 21.843], [1.594, 9.029, 19.407], [9.474, 7.891, 20.931], [2.943, 4.743, 19.428], [1.388, 4.768, 18.042], [3.443, 7.206, 17.51], [10.151, 0.089, 19.552], [2.774, 7.785, 23.1], [1.779, 0.819, 18.066], [0.986, 4.435, 21.66], [5.248, 2.689, 21.813], [7.708, 1.023, 22.991], [0.317, 6.432, 21.643], [1.116, 5.928, 15.295], [6.495, 7.482, 17.922], [3.493, 1.018, 19.322], [2.534, 4.438, 22.963], [3.335, 9.74, 23.548], [8.833, 3.994, 21.165], [7.104, 6.825, 20.834], [10.416, 2.634, 21.92], [5.287, 6.025, 17.519], [5.954, 8.171, 22.645], [6.803, 6.01, 23.34], [3.74, 4.342, 21.318], [6.269, 4.408, 21.436], [4.56, 6.183, 19.554], [8.668, 9.544, 22.954], [1.08, 8.38, 22.19], [0.416, 9.608, 17.86], [8.449, 9.394, 15.33], [5.672, 2.817, 17.711], [8.526, 3.921, 19.089], [7.929, 7.644, 22.515], [1.913, 2.715, 16.189], [9.077, 2.692, 23.473], [5.299, 0.419, 14.309], [1.403, 2.768, 23.525], [1.505, 6.194, 23.404], [1.058, 0.776, 21.985], [4.286, 1.217, 17.388], [8.202, 0.348, 19.288], [0.578, 7.646, 17.217], [4.314, 9.688, 19.681], [10.166, 9.873, 21.392], [3.808, 7.812, 21.442], [1.973, 9.512, 16.318], [3.228, 7.979, 19.481], [6.092, 0.08, 23.731], [2.341, 7.608, 15.926], [4.93, 5.947, 15.332], [7.4, 9.404, 20.298], [4.976, 2.361, 19.654], [7.954, 7.682, 19.187], [10.294, 5.787, 17.135], [8.779, 9.241, 18.123], [7.84, 4.336, 22.838], [4.165, 4.26, 17.774], [6.371, 0.961, 21.426], [1.899, 6.395, 20.185], [6.73, 4.596, 18.11], [6.602, 2.775, 23.321], [9.233, 6.068, 22.851], [3.758, 0.963, 21.477], [3.959, 6.051, 23.362], [0.852, 2.764, 17.975], [2.634, 1.159, 23.124], [9.602, 3.814, 17.34], [8.426, 7.592, 14.484], [6.54, 7.499, 13.941], [6.65, 1.851, 14.027], [8.413, 1.552, 14.812], [8.722, 6.375, 16.002], [9.17, 5.957, 18.882], [5.384, 6.558, 9.092], [10.415, 0.009, 14.027], [9.066, 5.549, 13.475], [3.37, 4.158, 15.279], [7.971, 5.55, 11.564], [10.115, 0.618, 16.611], [0.511, 5.328, 13.447], [2.696, 0.899, 16.126], [9.172, 10.272, 11.695], [2.722, 0.723, 14.193], [7.478, 4.584, 15.333], [10.123, 2.694, 19.625]]}, "structure_after_r2SCAN": {"cell_angstrom": [10.5, 10.5, 29.0], "elements": "O O O Si O O O Si Si Si O O O O Si O O O O O O O O O O Si Si O O O Si Si O Si O O Si O O O Si Si Si O Si O O Si O O O O O O O O Si O Si O O Si Si O Si O Si Si O Si O O O Hf O O Hf O O Hf O O O Hf O O Hf Hf Hf O O Hf Hf O O O Hf Hf O O O O O O O Hf O Hf Hf Hf O O O O O O O Hf O O Hf O O Hf O Hf O O O Hf Hf O Hf O O O O O O O O Hf Hf O Sn O Sn O O O Ag O O Ag Ag O Sn Sn O O Ag O", "tags": "100111011010110110000010100110101110001000001010011100100010110000110111221221111112122221112211212222122111121212221111221121111111212112222121111111111111111111", "positions_angstrom": [[6.856, 0.982, 12.154], [8.244, 7.063, 5.269], [1.873, 1.411, 7.088], [3.205, 6.197, 11.799], [9.704, 8.42, 13.536], [2.75, 6.303, 10.19], [1.326, 9.439, 7.357], [4.977, 3.641, 12.007], [9.565, 2.597, 9.657], [7.905, 9.722, 8.564], [1.859, 6.509, 12.634], [9.821, 8.393, 6.547], [6.366, 3.759, 12.789], [1.497, 3.578, 12.686], [4.308, 3.884, 6.478], [2.148, 1.307, 11.17], [5.159, 3.692, 10.394], [9.495, 9.501, 8.894], [7.973, 9.884, 5.354], [5.726, 4.216, 5.754], [7.394, 2.097, 5.621], [3.8, 10.243, 7.582], [4.355, 2.207, 12.415], [7.485, 3.846, 7.671], [7.386, 5.899, 9.401], [7.238, 3.66, 6.058], [0.405, 1.994, 6.838], [0.08, 2.558, 10.866], [7.075, 2.262, 18.063], [1.698, 5.361, 7.824], [4.882, 7.437, 13.866], [2.68, 9.256, 8.205], [2.476, 3.655, 10.156], [2.351, 10.223, 11.257], [1.884, 2.826, 19.071], [7.784, 0.582, 7.684], [1.443, 4.853, 6.294], [3.001, 4.612, 5.783], [3.83, 4.759, 12.281], [8.394, 4.509, 5.279], [8.338, 4.94, 8.529], [3.43, 1.327, 7.478], [1.965, 6.646, 8.763], [0.536, 7.417, 8.82], [7.859, 0.491, 11.054], [4.382, 4.26, 8.081], [9.328, 4.185, 9.522], [0.031, 8.687, 7.95], [7.431, 8.528, 7.526], [2.391, 9.578, 9.766], [3.821, 10.086, 11.937], [8.298, 1.735, 10.095], [0.649, 3.451, 6.201], [0.347, 5.81, 5.49], [7.181, 9.906, 9.985], [4.195, 2.248, 6.39], [9.213, 5.822, 5.806], [9.158, 5.789, 7.432], [4.083, 0.716, 13.088], [9.852, 1.128, 5.957], [3.651, 8.338, 14.404], [1.599, 2.799, 11.272], [8.248, 0.815, 6.13], [3.086, 7.684, 8.145], [8.273, 8.459, 6.111], [10.147, 2.132, 8.233], [10.212, 9.804, 12.826], [3.916, 3.417, 9.419], [3.798, 1.894, 8.95], [9.098, 0.899, 15.028], [1.144, 9.543, 12.108], [4.435, 7.14, 12.276], [8.663, 1.158, 21.0], [4.74, 9.995, 21.701], [5.706, 3.025, 15.364], [3.466, 2.852, 22.899], [4.939, 6.316, 21.388], [1.415, 9.093, 18.949], [9.068, 7.989, 20.488], [2.583, 4.799, 18.978], [0.997, 4.791, 17.686], [3.205, 7.348, 17.016], [10.015, 0.089, 19.112], [2.359, 7.878, 22.645], [1.524, 0.855, 17.591], [0.571, 4.528, 21.206], [4.833, 2.782, 21.358], [7.293, 1.116, 22.537], [-0.098, 6.525, 21.188], [0.976, 5.877, 15.094], [6.19, 7.681, 17.457], [3.156, 1.08, 18.901], [2.119, 4.531, 22.508], [2.92, 9.833, 23.094], [8.455, 4.071, 20.687], [6.674, 7.067, 20.333], [10.001, 2.727, 21.465], [5.018, 6.174, 17.089], [5.538, 8.264, 22.19], [6.388, 6.103, 22.886], [3.325, 4.436, 20.863], [5.854, 4.501, 20.981], [4.229, 6.249, 19.119], [8.253, 9.637, 22.499], [0.665, 8.473, 21.736], [0.275, 9.608, 17.444], [7.924, 10.258, 15.014], [5.282, 2.953, 17.303], [8.127, 4.07, 18.605], [7.514, 7.737, 22.06], [1.472, 2.727, 15.731], [8.662, 2.786, 23.018], [5.24, 0.501, 14.168], [0.988, 2.861, 23.071], [1.09, 6.287, 22.949], [0.643, 0.87, 21.53], [3.982, 1.312, 16.966], [8.246, 0.653, 18.442], [0.476, 7.672, 16.839], [4.059, 9.776, 19.295], [9.75, 9.966, 20.937], [3.393, 7.906, 20.987], [1.577, 9.622, 15.738], [3.012, 8.03, 19.018], [5.677, 0.173, 23.276], [2.072, 7.69, 15.436], [4.92, 6.19, 14.972], [7.368, 9.766, 19.507], [4.537, 2.524, 19.218], [7.676, 7.906, 18.715], [10.011, 5.903, 16.768], [8.735, 9.195, 17.429], [7.425, 4.429, 22.384], [3.79, 4.419, 17.266], [5.956, 1.054, 20.972], [1.569, 6.467, 19.73], [6.38, 4.74, 17.692], [6.187, 2.868, 22.867], [8.818, 6.162, 22.396], [3.343, 1.056, 21.023], [3.544, 6.144, 22.907], [0.463, 2.807, 17.53], [2.218, 1.252, 22.669], [9.235, 3.988, 16.884], [8.068, 8.319, 14.686], [6.389, 8.026, 13.74], [6.547, 1.986, 13.867], [8.401, 2.247, 14.504], [8.452, 6.719, 15.71], [8.865, 6.087, 18.5], [5.397, 6.622, 8.969], [10.293, 0.442, 14.01], [9.115, 5.292, 13.202], [3.209, 4.062, 14.854], [8.04, 5.719, 11.45], [9.629, 1.036, 16.584], [0.502, 5.194, 13.28], [2.416, 0.988, 15.712], [9.169, 10.282, 11.691], [2.664, 0.894, 13.815], [7.291, 4.92, 14.758], [9.537, 2.559, 19.018]]}, "run_times": ["melt and quench of 2 cells with the learned potential PET-MAD, 64 runs (162 atoms): 2,588 to 4,811 s each on 4 vCPUs (AMD EPYC, Intel Xeon).", "r²SCAN relaxation, 127 runs (162 atoms): 123 to 1,212 s each on 16 vCPUs (AMD EPYC, Intel Xeon).", "HSE06 single point, 3 runs (162 atoms): 427 to 565 s each on 16 vCPUs (AMD EPYC)."]}